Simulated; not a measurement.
{"formula": "Li2Cr3NbO8", "space_group": "P6_3mc", "property": "relaxed structure and formation energy", "method": {"name": "r²SCAN+U (U = 1 eV on Cr)", "program": "dft", "known_error": "On oxides and halides with a U in our tests, it missed measured formation enthalpies by 0.03 eV per atom and volumes by 1% on average. Its competing phases and elements may have used any of our builds. Put on one zero, their energies agreed within 0.13 meV per atom in nine of ten, but about one magnetic run in fifty ended in another state."}, "notes": ["A learned potential took the relaxation's first steps, and DFT finished it. No distortion of lower symmetry was looked for, except any that an order of spins or orbitals brings, so the crystal may be unstable against one.", "The hull is built from a list of measured and predicted phases of these elements, in the same method. Most of those were relaxed by a learned potential and then loosely by DFT, which in a few left the potential's cell as it was.", "The energies of the metals with a U, and of O₂, F₂ and Cl₂, each have a shift that is fitted to measured formation enthalpies.", "A label such as Li1 counts that element's sites, in the structure's order.", "The formation energy is relative to bcc Li, Cr's fitted energy, bcc Nb and O₂'s fitted energy.", "The relaxed crystal is itself among the listed phases, one from the Materials Project.", "Its gap is called direct or indirect in the zone of the magnetic cell, which is twice as large as the crystal's primitive cell and folds its bands.", "In our tests on oxides, the gap in r²SCAN with a U missed measured ones by 0.5 eV on average, and was about as often too wide as too narrow.", "r²SCAN+U can choose the wrong magnetic order, or give one to a crystal that really has none."], "caution": "Some of these results are doubtful; see the notes after them.", "values": {"formation_energy_eV_per_atom": -2.563, "energy_above_hull_meV_per_atom": 4, "band_gap_eV": 2.2, "gap_is_direct": false, "least_direct_gap_eV": 2.23, "density_g_per_cm3": 4.59, "volume_Å3_per_atom": 10.09, "magnetic_order": "antiferromagnetic", "kind_of_order_is_decided_in_this_method": true, "net_moment_μB_per_formula_unit": 0.0, "dimensions_of_bonding": 3, "is_polar": true, "nearest_neighbours_Å": {"Li–O": 1.76, "Cr–O": 1.94, "Nb–O": 1.95}, "neighbours": {"Li1": "4 O (1 at 1.76 and 3 at 1.95 Å) [LiO₄ tetrahedron, uneven bonds, angles 97 to 120°]", "Li2": "4 O (1 at 1.94 and 3 at 1.97 Å) [LiO₄ tetrahedron]", "Cr": "6 O at 1.94 to 2.06 Å [CrO₆ octahedron, angles 82 to 98°]", "Nb": "6 O (3 at 1.95 and 3 at 2.08 Å) [NbO₆ octahedron, angles 77 to 98°]", "O1 and O2": "1 Li at 1.76 to 1.94 Å and 3 Cr at 1.94 to 1.95 Å", "O3 and O4": "1 Li at 1.95 to 1.97 Å, 1 Nb at 1.95 to 2.08 Å and 2 Cr at 1.98 to 2.06 Å"}, "shortest_distances_of_other_pairs_Å": {"Li–Cr": 2.74, "Cr–Cr": 2.86, "Cr–Nb": 3.11, "Li–Nb": 3.38, "Li–Li": 3.49}, "lowest_mixture_of_other_formulas": [{"formula": "Cr2O3", "space_group": "R-3c", "share_of_atoms": 0.357, "formation_energy_eV_per_atom": -2.375, "structure_is_from": "the Materials Project"}, {"formula": "LiNbO3", "space_group": "R3c", "share_of_atoms": 0.357, "formation_energy_eV_per_atom": -2.885, "structure_is_from": "the Materials Project"}, {"formula": "LiCrO2", "space_group": "R-3m", "share_of_atoms": 0.286, "formation_energy_eV_per_atom": -2.41, "structure_is_from": "the Materials Project"}], "energy_above_that_mixture_meV_per_atom": 4}, "structure": {"cell": {"a": 5.861, "c": 9.502}, "sites": [["Li", "2a", 0, 0, 0], ["Li", "2b", "1/3", "2/3", 0.0908], ["Cr", "6c", 0.1708, 0.8292, 0.7773], ["Nb", "2b", "1/3", "2/3", 0.4998], ["O", "2a", 0, 0, 0.1848], ["O", "2b", "1/3", "2/3", 0.8864], ["O", "6c", 0.1666, 0.8334, 0.3983], ["O", "6c", 0.4808, 0.5192, 0.6512]], "relaxed_in": "r²SCAN+U (U = 1 eV on Cr)", "before_relaxation": {"source": "a calculated one from the Materials Project", "space_group": "P6_3mc", "cell": {"a": 5.987, "c": 9.627}, "sites": [["Li", "2a", 0, 0, 0], ["Li", "2b", "1/3", "2/3", 0.0912], ["Cr", "6c", 0.1701, 0.8299, 0.7774], ["Nb", "2b", "1/3", "2/3", 0.4996], ["O", "2a", 0, 0, 0.1848], ["O", "2b", "1/3", "2/3", 0.8844], ["O", "6c", 0.1669, 0.8331, 0.3987], ["O", "6c", 0.48, 0.52, 0.6513]]}}, "notes_on_the_results": {"notes": ["Through its 4 O, Li1 shares edges with 3 Cr, and corners with 3 Cr and 3 Nb. Through its 4 O, Li2 shares corners with 9 Cr and 3 Nb. Through its 6 O, Cr shares edges with 1 Li, 4 Cr and 1 Nb, and corners with 4 Li and 2 Nb. Through its 6 O, Nb shares edges with 3 Cr, and corners with 6 Li and 6 Cr.", "Learned potentials relaxed some other structures of this formula and put them higher, and DFT didn't calculate them, so one may still be lower. The nearest are in space groups P4_332 and R-3m, and are estimated to lie about 25 and 30 meV per atom higher.", "A non-collinear magnetic order, of which none was calculated, is likely to be lower.", "In its magnetic order, a distortion strains the crystal by up to 0.3% and shifts atoms by up to 0.01 Å, which is averaged out in the structure that is given.", "Occupations of the d shells' natural orbitals, out of 1 for each spin, with U = 1 eV on Cr: Cr, majority 0.99, 0.98 × 2, 0.32, 0.29 and minority 0.25, 0.23, 0.10, 0.09, 0.08."]}, "run_times": {"relaxation_and_ground_state": ["The learned potential PET-OMat, first guess at the structure, which DFT may not use (28 atoms): 10 s on 4 vCPUs (Intel Xeon).", "r²SCAN+U single point, 18 runs: from 13 s (28 atoms, 48 k-points, spin-polarised, light settings) to 3.6 min (56 atoms, 72 k-points, spin-polarised) on 4 vCPUs, summing to 17 min.", "r²SCAN+U relaxation, 3 runs (spin-polarised, 6 steps): from 51 s (28 atoms, 48 k-points) to 1.7 min (56 atoms, 16 k-points) on 4 vCPUs (Intel Xeon), summing to 4.1 min.", "r²SCAN+U single point with band energies (56 atoms, 72 k-points, bands at 54 k-points, spin-polarised): 99 s on 16 vCPUs (Intel Xeon 6975P-C).", "r²SCAN+U single point with band energies, 2 runs (56 atoms, 72 k-points, spin-polarised): 5 s (bands at 17 k-points) and 6 s (bands at 42 k-points) on one H100 GPU.", "Together these used 1.8 vCPU-hours and 12 s of an H100."]}}